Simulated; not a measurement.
{"formula": "K3V5O14", "space_group": "P31m", "property": "relaxed structure and formation energy", "method": {"name": "r²SCAN", "program": "dft", "known_error": "On oxides and halides in our tests, it missed measured formation enthalpies by 0.07 eV per atom and volumes by 1% on average. Its competing phases and elements may have used any of our builds. Put on one zero, their energies agreed within 0.13 meV per atom in nine of ten, but about one magnetic run in fifty ended in another state."}, "notes": ["A learned potential took the relaxation's first steps, and DFT finished it. No distortion of lower symmetry was looked for, except any that an order of spins or orbitals brings, so the crystal may be unstable against one.", "The hull is built from a list of measured and predicted phases of these elements, in the same method. Most of those were relaxed by a learned potential and then loosely by DFT, which in a few left the potential's cell as it was.", "In our tests the cohesive energies of 22 transition metals missed by 0.4 eV per atom on average, and a compound carries its elements' errors in proportion.", "A label such as V1 counts that element's sites, in the structure's order.", "The formation energy is relative to bcc K, bcc V and O₂ molecules.", "Our list of phases has no other structure of this formula, so none was compared.", "In our tests on thirteen oxides of pentavalent V, the gap in r²SCAN was from 13% narrower than the measured one to 30% wider, and more often wider."], "values": {"formation_energy_eV_per_atom": -2.544, "energy_above_hull_meV_per_atom": 0, "cohesive_energy_eV_per_atom": 5.53, "band_gap_eV": 2.44, "gap_is_direct": false, "least_direct_gap_eV": 2.5, "density_g_per_cm3": 3.02, "volume_Å3_per_atom": 14.9, "magnetic_order": "none", "dimensions_of_bonding": 3, "is_polar": true, "nearest_neighbours_Å": {"V–O": 1.6, "K–O": 2.83}, "neighbours": {"K": "11 O at 2.83 to 3.55 Å and 2 V at 3.57 Å [4 more O at 4.01 to 4.06 Å]", "V1": "4 O (1 at 1.63 and 3 at 1.73 Å) [VO₄ tetrahedron]", "V2": "5 O (1 at 1.60, 2 at 1.81 and 2 at 1.91 Å) [VO₅ square pyramid]", "O1": "1 V at 1.63 Å and 3 K at 2.87 Å", "O2": "2 V at 1.81 Å (142° apart) and 2 K at 2.83 and 3.55 Å", "O3": "1 V at 1.60 Å and 3 K (2 at 3.14 and 1 at 3.29 Å)", "O4": "2 V at 1.73 and 1.91 Å (140° apart) and 2 K at 2.89 and 2.96 Å"}, "shortest_distances_of_other_pairs_Å": {"V–V": 3.42}, "lowest_mixture_of_other_formulas": [{"formula": "KV3O8", "space_group": "P2_1/m", "share_of_atoms": 0.545, "formation_energy_eV_per_atom": -2.523, "structure_is_from": "the Materials Project"}, {"formula": "KVO3", "space_group": "Pbcm", "share_of_atoms": 0.455, "formation_energy_eV_per_atom": -2.543, "structure_is_from": "the Materials Project"}], "energy_above_that_mixture_meV_per_atom": -12}, "measured": ["Measured at 100 K: a = 8.697 Å and c = 4.943 Å (Yeon et al., Inorganic Chemistry, 2010; COD 4316136). The relaxed volume is 1.2% larger. In the measured cell, the relaxed fractional coordinates put every atom within 0.04 Å of its measured place.", "Measured: volume 14.72 Å³/atom (100 K, diffraction)."], "structure": {"cell": {"a": 8.645, "c": 5.063}, "sites": [["K", "3c", 0.3909, 0, 0], ["V", "2b", "1/3", "2/3", 0.4677], ["V", "3c", 0.7712, 0, 0.4791], ["O", "2b", "1/3", "2/3", 0.7893], ["O", "3c", 0.1685, 0, 0.4097], ["O", "3c", 0.7512, 0, 0.7929], ["O", "6d", 0.1684, 0.7071, 0.3498]], "relaxed_in": "r²SCAN", "before_relaxation": {"source": "a measured one from the Crystallography Open Database", "space_group": "P31m", "cell": {"a": 8.697, "c": 4.943}, "sites": [["K", "3c", 0.3936, 0, 0], ["V", "2b", "1/3", "2/3", 0.4664], ["V", "3c", 0.7702, 0, 0.4777], ["O", "2b", "1/3", "2/3", 0.7935], ["O", "3c", 0.1681, 0, 0.408], ["O", "3c", 0.7516, 0, 0.8008], ["O", "6d", 0.1692, 0.7078, 0.3473]]}}, "notes_on_the_results": {"notes": ["Through its 4 O, V1 shares corners with 3 V (V–O–V 140°). Through its 5 O, V2 shares corners with 4 V (V–O–V 140 to 142°). That count leaves out K.", "The relaxed crystal is itself among the listed phases, one from the Materials Project, and the Materials Project or the COD lists a sample in its space group.", "No moments survive from a start with parallel spins.", "The band gap is indirect, from L to Γ. The least direct gap lies at Γ."]}, "run_times": {"relaxation_and_ground_state": ["The learned potential PET-OMat, first guess at the structure, which DFT may not use (22 atoms): 8 s on 4 vCPUs (AMD EPYC).", "r²SCAN single point (22 atoms, 45 k-points, spin-polarised): 34 s on 4 vCPUs (AMD EPYC).", "r²SCAN single point (22 atoms, 200 k-points): 15 s on 16 vCPUs (AMD EPYC).", "r²SCAN relaxation (22 atoms, 45 k-points, 9 steps): 13 s on 16 vCPUs (AMD EPYC).", "r²SCAN single point with band energies (22 atoms, 45 k-points, bands at 45 k-points): 13 s on 16 vCPUs (AMD EPYC).", "r²SCAN single point with band energies (22 atoms, 45 k-points, bands at 21 k-points): 47 s on 4 vCPUs (AMD EPYC).", "Together these used 17 vCPU-minutes."]}}